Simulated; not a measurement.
{"formula": "LiPrGe2", "space_group": "Pnma", "property": "Bader charges", "method": {"name": "r²SCAN, with Bader's analysis of the density", "program": "our DFT code", "known_error": "In our tests on ten compounds of lanthanides with 4f in the core, our DFT code's charge on the lanthanide was 0.03 to 0.08 e higher than VASP's, and no other element's differed by more."}, "notes": ["Sites are numbered by element in the order of the structure's list, and are given only where an element's atoms differ by 0.05 e or more.", "A Bader charge is not an oxidation state: in a salt it's usually smaller, and in an alloy it also counts how the atoms share the space.", "Our own script averages the atoms' charges, and gives any maximum of the density on a bond between two like atoms of a non-metal or metalloid to those atoms.", "Electrons between the atoms, as in an electride, count as an atom's unless the density has a maximum there.", "The remaining notes are on the crystal's structure and ground state.", "Pr is calculated as trivalent, with its 4f electrons held in the core, so their moment and levels are left out. Its PAW file is pslibrary's, regenerated with an added f projector that was set by agreement with VASP."], "caution": "The crystal's structure or ground state is in some doubt; see the notes after the results.", "values": {"mean_charges_e": {"Li": 0.85, "Pr": 1.45, "Ge": -1.15}, "charges_of_unlike_sites_e": {"Ge1": -1.21, "Ge2": -1.09}, "mean_basin_volumes_Å3": {"Li": 3.6, "Pr": 22.6, "Ge": 28.9}}, "structure": {"cell": {"a": 7.866, "b": 3.965, "c": 10.774}, "sites": [["Li", "4c", 0.0081, 0.25, 0.1107], ["Pr", "4c", 0.3611, 0.25, 0.8651], ["Ge", "4c", 0.2795, 0.25, 0.5687], ["Ge", "4c", 0.342, 0.25, 0.1822]], "relaxed_in": "r²SCAN", "starting_structure": "a measured one from the Crystallography Open Database"}, "ground_state": {"method": "r²SCAN", "program": "our DFT code", "energy_above_hull_meV_per_atom": 0, "magnetic_order_without_4f_moments": "none"}, "notes_on_the_results": {"notes": ["The remaining notes are on the crystal's structure and ground state.", "Learned potentials relaxed some other structures of this formula and put them higher, and DFT didn't calculate them, so one may still be lower."]}, "run_times": {"this_property": ["Our DFT code, r²SCAN single point with Bader charges (16 atoms, 270 k-points): 16 s on 16 vCPUs (AMD EPYC)."]}}